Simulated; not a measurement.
{"formula": "W3TeO12", "space_group": "P1", "property": "band gap", "method": {"name": "HSE06, without phonons or spin–orbit coupling, but for the values that name the coupling", "program": "dft", "known_error": "In our tests on 25 oxides of early transition metals to which it gave 2 to 4 eV, HSE06 missed the measured gap, mostly an edge of absorption, by 0.4 eV on average, and was usually too wide."}, "notes": ["Whether the gap is direct is left open, since the calculated cell is nearly 2 copies of a smaller one, whose bands it folds together.", "The change that spin–orbit coupling makes to the gap is from HSE06 made self-consistent with it."], "values": {"band_gap_eV": 3.33, "gap_type": null, "least_direct_gap_eV": null, "band_gap_with_spin_orbit_eV": 3.32}, "structure": {"cell": {"a": 5.147, "b": 5.312, "c": 7.391, "alpha": 87.63, "beta": 89.99, "gamma": 89.99}, "sites": [["W", "1a", 0, 0, 0], ["W", "1a", 0.0048, 0.0465, 0.4999], ["W", "1a", 0.4928, 0.5005, 0.0239], ["Te", "1a", 0.4984, 0.5456, 0.5237], ["O", "1a", 0.0888, 0.0458, 0.2665], ["O", "1a", 0.2, 0.3328, 0.9785], ["O", "1a", 0.207, 0.7552, 0.5687], ["O", "1a", 0.2891, 0.2526, 0.5677], ["O", "1a", 0.2993, 0.8332, 0.9754], ["O", "1a", 0.4083, 0.5448, 0.2713], ["O", "1a", 0.5927, 0.5396, 0.7735], ["O", "1a", 0.7047, 0.2388, 0.066], ["O", "1a", 0.7095, 0.8349, 0.4736], ["O", "1a", 0.7893, 0.3345, 0.4745], ["O", "1a", 0.7969, 0.7386, 0.0647], ["O", "1a", 0.9082, 0.0383, 0.768]], "relaxed_in": "r²SCAN", "starting_structure": "a calculated one from the Materials Project"}, "ground_state": {"method": "r²SCAN", "program": "dft", "energy_above_hull_meV_per_atom": 15, "band_gap_eV": 2.34, "band_gap_with_spin_orbit_eV": 2.33, "magnetic_order": "none"}, "run_times": {"this_property": ["HSE06 single point with band energies, 2 runs (16 atoms): 15 s (24 k-points, bands at 1 k-point) and 47 s (54 k-points, bands at 6 k-points) on 16 vCPUs.", "HSE06+SOC single point with band energies (16 atoms, 24 k-points, bands at 1 k-point): 2.8 min on 16 vCPUs (AMD EPYC).", "Together these used 61 vCPU-minutes."]}}